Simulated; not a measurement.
{"formula": "La2Pt2In", "space_group": "Cmmm", "property": "orbital make-up of the electronic states", "method": {"name": "r²SCAN, with Löwdin's projections of the states", "program": "our DFT code", "known_error": "In our tests on 61 crystals, our DFT code and VASP agreed within 0.05 eV on a centre and 1 point on a share nine times in ten, but another choice of orbitals often changes a share by 10 to 60% of itself, and typically moves a centre by 0.1 eV, or by 0.3 for an early metal's d and 0.7 for a metal's p."}, "notes": ["Our DFT code projects the states on free atoms' orbitals, made orthogonal by Löwdin's method, and our own script averages over energy, so counts and shares are approximate.", "A shell's centre is the mean energy of the middle 80% of its filled states, over all its element's atoms, and its marks are the means around their 10% and 90% points. Its count includes its share of the bonds, so a formally empty shell has one too.", "Energies are from the Fermi level, and states are counted down to −12 eV, or −17 for La 5d, In 5s and In 5p. A shell may have gaps between its marks, so its centre is a mean and needn't be a level. Weight in a distant band can pull a mark far out, and the centre too.", "Densities of states are of both spins, and are converged to about 5%, except beside narrow peaks and in dips. Those at the Fermi level are averaged over about 0.1 eV, so beside a steep edge they take in its tail.", "The rest of the states lies in shells that aren't named, such as most elements' outer s, or in no orbital, as between the atoms. Most metals' empty p shells aren't projected on, so their neighbours' counts and shares take in part of that weight.", "The d shell of La is wide enough to take in part of the neighbours' states, so its weight in the filled states and at the Fermi level can be too high.", "The f shell of La is empty in the free atom, so its count is mixed in from other states, and its weight in the filled states and at the Fermi level depends much on the projection.", "These states are calculated without spin–orbit coupling, which would split In 5p and Pt 5d."], "caution": "The crystal's structure or ground state is in some doubt; see the notes after the results.", "values": {"filled_shells": {"La 5d": {"electrons_per_atom": 2.1, "centre_eV": -2.74, "lower_mark_eV": -5.2, "upper_mark_eV": -0.3}, "La 4f": {"electrons_per_atom": 0.2, "centre_eV": -2.27, "lower_mark_eV": -4.2, "upper_mark_eV": -0.3}, "Pt 5d": {"electrons_per_atom": 8.9, "centre_eV": -3.35, "lower_mark_eV": -4.4, "upper_mark_eV": -2.0}, "In 5s": {"electrons_per_atom": 1.3, "centre_eV": -5.45, "lower_mark_eV": -6.6, "upper_mark_eV": -2.2}, "In 5p": {"electrons_per_atom": 2.0, "centre_eV": -1.77, "lower_mark_eV": -4.5, "upper_mark_eV": -0.3}}, "states_at_the_fermi_level_per_eV_per_atom": 0.6, "mean_states_per_eV_per_atom_in_ranges_from_the_fermi_level": {"−1.5 to 0 eV": 0.56, "−0.3 to 0 eV": 0.63, "0 to 0.3 eV": 0.49, "0 to 1.5 eV": 0.64}, "shares_at_the_fermi_level_percent": {"La 5d": 53, "In 5p": 19, "Pt 5d": 9, "La 4f": 5, "In 5s": 1, "the rest": 13}, "states_at_the_fermi_level_per_eV_per_atom_of_its_element": {"La 5d": 0.8, "La 4f": 0.078, "Pt 5d": 0.14, "In 5s": 0.027, "In 5p": 0.57}}, "structure": {"cell": {"a": 4.264, "b": 15.328, "c": 3.909}, "sites": [["La", "4i", 0, 0.1366, 0], ["Pt", "4j", 0, 0.3141, 0.5], ["In", "2c", 0.5, 0, 0.5]], "relaxed_in": "r²SCAN", "starting_structure": "a calculated one from the Alexandria database"}, "ground_state": {"method": "r²SCAN", "program": "our DFT code", "energy_above_hull_meV_per_atom": 36, "magnetic_order": "none"}, "notes_on_the_results": {"notes": ["Within 1.5 eV of the Fermi level the density of states, per eV and atom and averaged over about 0.1 eV, is highest (0.85) at the upper end of that range. Within 1.5 eV of the Fermi level it is lowest (0.39) at −0.70 eV.", "The remaining notes are on the crystal's structure and ground state.", "Another structure of this formula, one built by analogy with a form of Ce₂Pt₂In, in space group P4/mbm, lies 26 meV per atom below the crystal."]}, "run_times": {"this_property": ["Our DFT code, r²SCAN single point with density of states (5 atoms, 9×9×9 k-mesh, 4,352-point k-mesh for the density of states): 15 s on 16 vCPUs (AMD EPYC)."]}}